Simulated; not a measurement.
{"formula": "VO2Te", "space_group": "C2/m", "property": "relaxed structure and formation energy", "method": {"name": "r²SCAN+U (U = 1 eV on V)", "program": "dft", "known_error": "On oxides and halides with a U in our tests, it missed measured formation enthalpies by 0.03 eV per atom and volumes by 1% on average. Its competing phases and elements may have used any of our builds. Put on one zero, their energies agreed within 0.13 meV per atom in nine of ten, but about one magnetic run in fifty ended in another state."}, "notes": ["A learned potential took the relaxation's first steps, and DFT finished it. No distortion of lower symmetry was looked for, except any that an order of spins or orbitals brings, so the crystal may be unstable against one.", "The values with spin–orbit coupling rest on a further run, with no atom moved and the spins started along c. All the others leave it out.", "The hull is built from a list of measured and predicted phases of these elements, in the same method. Most of those were relaxed by a learned potential and then loosely by DFT, which in a few left the potential's cell as it was.", "The energies of the metals with a U, and of O₂, F₂ and Cl₂, each have a shift that is fitted to measured formation enthalpies.", "The states at the Fermi level are averaged over about 0.1 eV.", "Our list of phases has no other structure of this formula, so none was compared.", "r²SCAN+U can choose the wrong magnetic order, or give one to a crystal that really has none.", "With a U, an order of the d orbitals can distort a crystal far more than it really does."], "caution": "Some of these results are doubtful; see the notes after them.", "values": {"formation_energy_eV_per_atom": -1.515, "energy_above_hull_meV_per_atom": 334, "band_gap_eV": 0.0, "states_at_fermi_level_per_eV_per_atom": 0.31, "unenhanced_sommerfeld_coefficient_mJ_per_K2_per_mol_of_atoms": 0.73, "density_g_per_cm3": 6.22, "volume_Å3_per_atom": 14.05, "magnetic_order": "ferromagnetic", "kind_of_order_is_decided_in_this_method": false, "net_moment_μB_per_formula_unit": 2.36, "formation_energy_with_spin_orbit_eV_per_atom": -1.512, "band_gap_with_spin_orbit_eV": 0.0, "states_at_fermi_level_with_spin_orbit_per_eV_per_atom": 0.31, "dimensions_of_bonding": 3, "is_polar": false, "nearest_neighbours_Å": {"V–O": 2.07, "O–Te": 2.2}, "neighbours": {"V": "6 O (4 at 2.07 and 2 at 2.15 Å) [VO₆ octahedron, angles 79 to 101°]", "O": "3 V (2 at 2.07 and 1 at 2.15 Å) and 1 Te at 2.20 Å", "Te": "2 O at 2.20 Å (180° apart) and 2 Te at 3.08 Å"}, "shortest_distances_of_other_pairs_Å": {"V–V": 3.08}, "lowest_mixture_of_other_formulas": [{"formula": "VO2", "space_group": "P2_1/c", "share_of_atoms": 0.75, "formation_energy_eV_per_atom": -2.465, "structure_is_from": "our own calculations"}, {"formula": "Te", "share_of_atoms": 0.25}], "energy_above_that_mixture_meV_per_atom": 334}, "structure": {"cell": {"a": 5.717, "b": 3.081, "c": 6.745, "beta": 108.87}, "sites": [["V", "2a", 0, 0, 0], ["O", "4i", 0.3922, 0, 0.1564], ["Te", "2d", 0, 0.5, 0.5]], "relaxed_in": "r²SCAN+U (U = 1 eV on V)", "before_relaxation": {"source": "a calculated one from the Alexandria database", "space_group": "R-3m", "cell": {"a": 3.236, "c": 19.35}, "sites": [["V", "3a", 0, 0, 0], ["O", "6c", 0, 0, 0.3852], ["Te", "3b", 0, 0, 0.5]]}}, "notes_on_the_results": {"notes": ["The crystal's relaxation began in space group R-3m with 4 atoms in the primitive cell, and didn't keep that symmetry.", "Through its 6 O, V shares edges with 6 V. That count leaves out Te.", "The formation energy is relative to V's fitted energy, O₂'s fitted energy and trigonal Te.", "The magnetic order is undecided, since the lowest states are too close to rank with confidence.", "Occupations of the d shells' natural orbitals, out of 1 for each spin, with U = 1 eV on V: V, majority 0.99, 0.98, 0.42, 0.24, 0.19 and minority 0.19, 0.16, 0.07, 0.05 × 2.", "The electrons with a U may settle in several states, and this is the lowest that a search found in this cell. The orbitals with a U have less symmetry than the starting structure, and the atoms were free to follow.", "The crystal comes out as a metal with its U, which suits insulators: a U favours moments, and an order of charges or orbitals that would open a gap can be missed."]}, "run_times": {"relaxation_and_ground_state": ["The learned potential PET-OMat, first guess at the structure, which DFT may not use (4 atoms): 10 s on 4 vCPUs (AMD EPYC).", "r²SCAN+U single point, 14 runs: from 6 s (4 atoms, 196 k-points, spin-polarised) to 15 s (8 atoms, 288 k-points, spin-polarised, light settings) on 4 vCPUs (AMD EPYC), summing to 2.5 min.", "r²SCAN+U single point, 9 runs (spin-polarised): from 9 s (8 atoms, 270 k-points, light settings) to 70 s (16 atoms, 1,152 k-points) on 16 vCPUs (AMD EPYC), summing to 3.1 min.", "r²SCAN+U search for the lowest filling of the orbitals, 3 runs (4 atoms, spin-polarised, light settings): from 6 s (50 k-points) to 26 s (49 k-points) on 4 vCPUs (AMD EPYC), summing to 47 s.", "r²SCAN+U relaxation (4 atoms, 722 k-points, spin-polarised, 10 steps): 55 s on 4 vCPUs (AMD EPYC).", "r²SCAN+U relaxation, 8 runs (spin-polarised): from 14 s (4 atoms, 720 k-points, 6 steps) to 2.1 min (16 atoms, 1,152 k-points, 6 steps) on 16 vCPUs (AMD EPYC), summing to 7.5 min.", "r²SCAN+U single point with band energies (4 atoms, 4,608 k-points, bands at 1,030 k-points, spin-polarised): 30 s on 16 vCPUs (AMD EPYC).", "r²SCAN+U single point with density of states (4 atoms, 3,000 k-points, spin-polarised): 26 s on 16 vCPUs (AMD EPYC).", "r²SCAN+U+SOC single point with density of states (4 atoms, 3,000 k-points): 51 s on 16 vCPUs (AMD EPYC).", "Together these used 3.6 vCPU-hours."]}}